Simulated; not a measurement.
{"step": "H in the O vacancy + H on a nearby anion → the vacancy + H₂, in a cell of charge +2", "site": "a vacancy of O", "place": "0.7 Å into the orthorhombic Hf₀.₅Zr₀.₅O₂ from interface 1, orthorhombic Hf₀.₅Zr₀.₅O₂(100) under amorphous SiO₂", "stack": "orthorhombic Hf₀.₅Zr₀.₅O₂(100) on amorphous SiO₂", "series": ["the reactions of one O vacancy (at O137, a vacancy of O) in a stack of orthorhombic Hf₀.₅Zr₀.₅O₂(100) on amorphous SiO₂, by the reagent", "the step H in the O vacancy + H on a nearby anion → the vacancy + H₂, in a cell of charge +2, at the O vacancy of orthorhombic Hf₀.₅Zr₀.₅O₂ in a stack of orthorhombic Hf₀.₅Zr₀.₅O₂(100) on amorphous SiO₂, by its depth at interface 1, orthorhombic Hf₀.₅Zr₀.₅O₂(100) under amorphous SiO₂", "H in the O vacancy + H on a nearby anion → the vacancy + H₂, in a cell of charge +2, at the vacancy that O137 leaves in a stack of orthorhombic HfO₂(100) on amorphous SiO₂, and in stacks of the same bonding, by the share of Zr among Hf and Zr"], "model": "The clean cell has 261 atoms and is 11.3 × 11.3 Å in the plane. It repeats 13 Å of orthorhombic Hf₀.₅Zr₀.₅O₂ and 13 Å of amorphous SiO₂, with no vacuum. The periodic stack has 13 Å of orthorhombic Hf₀.₅Zr₀.₅O₂(100), at its own lattice, and 13 Å of amorphous SiO₂, with two abrupt interfaces and no hydrogen. The crystal's longest axis is normal to the interfaces, so it is polarised along them, and not across them. The glass was melted and quenched between the crystal's faces, with springs to keep the crystal whole, on the learned potential NEP89, and then annealed on the learned potential PET-MAD, while a restraint kept the layers from polarising along the normal. This one was chosen from 8 that r²SCAN relaxed, by their energies, gaps, built-in fields and odd coordinations. It was made with Hf, of which Zr then replaced half, in an ordered pattern. r²SCAN aged it by keeping whichever of 252 local disturbances lowered it, and relaxed its atoms and its period. It is one model of many possible local structures.", "method": "Plane-wave PAW DFT in our DFT code, with waves that fade out about a cutoff of 510 eV and end at 561, the one k-point (¼, ¼, ¼) and 0.01 eV of Gaussian smearing. A model of springs sketched routes for this step, with its possible partners and the sides from which they meet. A learned potential followed those, and proposed 4 routes. The meta-GGA r²SCAN took a single point at each one's top, and relaxed the ends of each, with all atoms free in a fixed lattice. It ran a climbing-image nudged elastic band of five inner images on 1 of them. The screened hybrid HSE06 then relaxed that route's ends and band again. The values in the double range-separated hybrid HISS are single points on HSE06's structures. A charge's periodic images are removed by this study's own solution of Komsa and Pasquarello's model for layered dielectrics. A band edge is the bulk's in the same functional, lined up by the potential in its layer. Every functional's start, top and end were solved with a search for lower electronic states. This is one step at one site of one model, and another mechanism can be lower. The energies have no vibrations, tunnelling or temperature.", "known_errors": "Against 10 measured activation energies of H₂'s reaction with dangling bonds and of the H's loss, with zero-point terms, HSE06 was 0.35 eV off on average (16% of their size). That missed our marks, but beat predicting no change between like cases. The others' mean misses were: HISS 0.36 eV (17%), r²SCAN 0.39 eV (18%). At the Si and Ge of a channel, its barriers counted from H₂ in the gas were on average 0.33 eV too low (21%), and its energies to free an H atom 0.48 eV too high (18%). Some of the measured barriers count from H₂ dissolved in the oxide, which could move that first error by 0.1 eV (6%) either way. Those are all in Si, SiGe, SiC or SiO₂, and no other material's, passivant's or step's energy was checked. In 162 cases drawn at random, a wider search from another seed found a top over 0.1 eV lower in r²SCAN for 11, by up to 1.05 eV (65% of its barrier). In 124 cases, VASP's r²SCAN barrier on the same structures differed by 0.01 eV on average (0.9%).", "notes": ["The two paths differ in whether Hf49–H263 changes, so some of the functionals' spread may come from that."], "conventions": "The reaction energy is the end's less the start's. Each is this route's own local minimum, with the reactants or the products side by side, and their lowest form can lie well under it. Atoms keep their numbers in the clean stack, but for added ones and the site's own H, which follow those, and z runs across the layers. Each near atom is given in one periodic image, so a bond may cross the cell's edge. An IAO charge is an atom's charge in our DFT code's intrinsic atomic orbitals. This thin cell's gap is wider than the bulk's, so it can hold a carrier on atoms that it would leave in a thick layer.", "bonds_in_HSE06": {"broken": ["Hf49–H262", "O229–H263"], "formed": ["H262–H263"]}, "barrier_eV": {"HSE06": 1.12, "HISS": 1.26, "r²SCAN": 1.04}, "reverse_barrier_eV": {"HSE06": 0.26, "HISS": 0.3, "r²SCAN": 0.26}, "reaction_energy_eV": {"HSE06": 0.86, "HISS": 0.96, "r²SCAN": 0.78}, "agreement_of_the_functionals": {"spread_of_the_barrier": "0.22 eV, or 20% of HSE06's barrier", "all_give_the_reaction_energy_one_sign": true}, "paths": {"HSE06": {"distance_along_it_angstrom": [0.0, 0.54, 1.24, 1.82, 2.44, 3.02, 3.85], "uncorrected_energy_eV": [0.0, 0.05, 0.21, 0.61, 0.92, 1.17, 0.92], "lengths_angstrom": {"Zr45–H262": [2.04, 2.03, 2.02, 2.02, 2.03, 2.06, 2.2], "Hf49–H262": [2.03, 2.04, 2.06, 2.11, 2.22, 2.43, 2.65], "O229–H263": [0.97, 0.97, 0.98, 0.98, 1.01, 1.29, 1.96], "H262–H263": [3.1, 2.85, 2.35, 1.8, 1.36, 0.94, 0.76]}}, "r²SCAN": {"distance_along_it_angstrom": [0.0, 0.68, 1.39, 2.24, 2.91, 3.35, 3.83], "uncorrected_energy_eV": [0.0, 0.07, 0.31, 0.88, 1.09, 0.92, 0.84], "lengths_angstrom": {"Zr45–H262": [2.04, 2.03, 2.02, 2.03, 2.06, 2.15, 2.21], "Hf49–H262": [2.03, 2.04, 2.08, 2.18, 2.41, 2.5, 2.64], "Hf49–H263": [2.82, 2.76, 2.55, 2.24, 2.18, 2.29, 2.47], "O229–H263": [0.97, 0.97, 0.98, 1.0, 1.28, 1.72, 1.97], "H262–H263": [3.11, 2.76, 2.18, 1.42, 0.95, 0.78, 0.76]}}}, "hydrogen's_vibrations_in_r²SCAN": {"moving_atoms_with_all_others_held": ["H262", "H263"], "harmonic_modes_per_cm": {"start": [481, 874, 991, 1024, 1398, 3574], "top": ["448i", 637, 855, 1353, 1650, 1965], "end": [311, 525, 730, 852, 1028, 4054]}, "zero_point_energy_to_add_eV": {"barrier": {"H": -0.117, "D": -0.083}, "reverse_barrier": {"H": -0.065, "D": -0.046}, "reaction_energy": {"H": -0.052, "D": -0.037}}}, "rates": {"about": "Estimates as (kT/h) exp(−barrier/kT), with any zero-point term above, and with no entropy or tunnelling. They are for atoms that already lie as at that end, so the supply of a reactant isn't in them. A barrier under 0.15 eV has none, nor has a path with no top between its ends, or an end that is held or that lies over a dip. The isotope ratio is from the harmonic partition functions of the modes above. An error of 0.1 eV is a factor of 18 at 125 °C, and of 6 at 400 °C.", "forward at 125 °C": {"log10_per_second": {"HSE06": 0.2, "HISS": -1.5, "r²SCAN": 1.2}, "spread_in_decades": 2.7, "rate_over_that_with_D_for_every_moving_H": 3.1}, "forward at 400 °C": {"log10_per_second": {"HSE06": 5.6, "HISS": 4.6, "r²SCAN": 6.2}, "spread_in_decades": 1.6, "rate_over_that_with_D_for_every_moving_H": 2.2}, "reverse at 125 °C": {"log10_per_second": {"HSE06": 10.5, "HISS": 9.9, "r²SCAN": 10.5}, "spread_in_decades": 0.6, "rate_over_that_with_D_for_every_moving_H": 2.4}, "reverse at 400 °C": {"log10_per_second": {"HSE06": 11.7, "HISS": 11.4, "r²SCAN": 11.7}, "spread_in_decades": 0.3, "rate_over_that_with_D_for_every_moving_H": 2.1}}, "electrons_in_HSE06": {"gap of orthorhombic Hf₀.₅Zr₀.₅O₂, eV": 5.57, "start": {"iao_charges": {"H262": -0.34, "H263": 0.42, "Zr45": 1.57, "Hf49": 1.58, "O229": -0.79}, "localised orbitals over the valence edge of orthorhombic Hf₀.₅Zr₀.₅O₂": [{"eV": 5.41, "spin": "both", "filling": 0.0, "largest_shares": {"Zr45": 0.19, "Zr41": 0.09, "Zr34": 0.04, "Zr33": 0.03}}]}, "top": {"iao_charges": {"H262": -0.21, "H263": 0.21, "Zr45": 1.55, "Hf49": 1.62, "O229": -0.83}, "localised orbitals over the valence edge of orthorhombic Hf₀.₅Zr₀.₅O₂": [{"eV": 5.21, "spin": "both", "filling": 0.0, "largest_shares": {"Zr44": 0.18, "Zr45": 0.16, "Zr33": 0.07, "Hf49": 0.04}}]}, "end": {"iao_charges": {"H262": 0.02, "H263": 0.06, "Zr45": 1.55, "Hf49": 1.62, "O229": -0.85}, "localised orbitals over the valence edge of orthorhombic Hf₀.₅Zr₀.₅O₂": [{"eV": 5.22, "spin": "both", "filling": 0.0, "largest_shares": {"Zr45": 0.27, "Zr44": 0.07, "Zr34": 0.07}}]}}, "ends_in_HSE06": {"start": [{"atom": "H262", "bonds_angstrom": {"Hf49": 2.034, "Zr45": 2.044}, "bond_angles_degrees": [127.9]}, {"atom": "H263", "bonds_angstrom": {"O229": 0.967}}, {"atom": "Zr45", "bonds_angstrom": {"O100": 2.041, "H262": 2.044, "O117": 2.074, "O127": 2.116, "O134": 2.164, "O101": 2.192, "O225": 2.233}}, {"atom": "Hf49", "bonds_angstrom": {"H262": 2.034, "O126": 2.038, "O115": 2.08, "O132": 2.091, "O106": 2.256, "O205": 2.353, "O229": 2.386, "O250": 2.732}}, {"atom": "O229", "bonds_angstrom": {"H263": 0.967, "Si176": 1.677, "Hf49": 2.386}, "bond_angles_degrees": [107.3, 113.4, 134.7]}], "end": [{"atom": "H262", "bonds_angstrom": {"H263": 0.762, "Zr45": 2.199}, "bond_angles_degrees": [85.9]}, {"atom": "H263", "bonds_angstrom": {"H262": 0.762}}, {"atom": "Zr45", "bonds_angstrom": {"O100": 2.035, "O101": 2.046, "O117": 2.048, "O127": 2.126, "O134": 2.129, "O225": 2.166, "H262": 2.199}}, {"atom": "Hf49", "bonds_angstrom": {"O229": 1.996, "O132": 2.052, "O126": 2.089, "O115": 2.16, "O106": 2.328, "O250": 2.377, "O205": 2.475}}, {"atom": "O229", "bonds_angstrom": {"Si176": 1.617, "Hf49": 1.996}, "bond_angles_degrees": [157.4]}]}, "near_atoms_in_HSE06_angstrom": {"start": {"H263": [0.39, 1.97, 1.27], "H262": [0.03, -0.37, -0.73], "O229": [0.67, 1.05, 1.19], "Si176": [-0.12, 0.02, 2.25], "Hf49": [1.68, 0.79, -0.96], "O244": [-1.64, -0.2, 1.78], "Zr45": [-1.82, -0.1, -1.56], "O225": [-2.23, 1.47, -0.03], "O138": [0.66, -1.37, 2.13], "O126": [0.3, 2.0, -1.85], "O205": [2.68, -1.04, 0.13], "O115": [1.92, -0.66, -2.43], "O196": [1.04, -2.96, -0.2], "Si177": [-2.93, 0.43, 1.03], "Si159": [0.36, -2.72, 1.31], "O100": [-0.68, -0.06, -3.25], "O135": [-1.13, -2.95, 0.77], "O134": [-3.35, -0.64, -0.13], "O127": [-1.8, -2.18, -1.95], "O250": [1.53, 3.33, 0.03], "O256": [-0.18, 0.68, 3.72], "O132": [3.28, 1.54, 0.16], "Hf50": [-0.72, -3.61, -1.15], "O117": [-2.53, 1.55, -2.6], "O105": [0.82, -3.04, -2.74], "O106": [3.07, 1.59, -2.55], "Si175": [2.93, 3.01, 0.83], "O235": [-1.5, 2.78, 3.01], "O101": [-3.6, -0.67, -2.72]}, "top, those over 0.1 Å from the start": {"H263": [0.0, 0.0, 0.0], "H262": [-0.15, -0.56, -0.74], "O229": [0.61, 0.73, 0.88], "Hf49": [1.78, 0.92, -0.9], "Zr45": [-1.96, -0.12, -1.62], "O138": [0.59, -1.48, 2.24], "O135": [-1.15, -3.05, 0.81], "O250": [1.66, 3.2, -0.08], "O256": [-0.08, 0.75, 3.58], "O132": [3.41, 1.51, 0.21]}, "end, those over 0.1 Å from the start": {"H263": [-0.22, -0.5, -0.32], "H262": [-0.11, -0.93, -0.94], "O229": [0.69, 0.76, 0.88], "Si176": [-0.04, 0.01, 2.11], "Hf49": [1.76, 0.94, -0.8], "Zr45": [-2.03, -0.12, -1.64], "O225": [-2.23, 1.4, -0.11], "O138": [0.6, -1.48, 2.21], "O205": [2.71, -1.11, 0.22], "O115": [1.87, -0.61, -2.3], "O135": [-1.16, -3.07, 0.8], "O250": [1.69, 3.2, -0.08], "O256": [-0.07, 0.75, 3.54], "O132": [3.44, 1.52, 0.22], "Si175": [3.05, 3.01, 0.84]}}, "run_times": ["r²SCAN relaxation in our DFT code (261 atoms): 148 s on 16 vCPUs (AMD EPYC).", "r²SCAN single point with a search for lower states in our DFT code, 4 runs (261 to 262 atoms): 239 to 267 s each on 16 vCPUs (AMD EPYC).", "sketches of the reaction's routes from a model of springs: 4 s on 2 vCPUs (AMD EPYC).", "searches for saddles and their ends with a learned potential, and not DFT (262 atoms): 44 s on one shared H100.", "r²SCAN single point in our DFT code, 4 runs (262 atoms): 56 to 70 s each on 16 vCPUs (AMD EPYC, Intel Xeon).", "r²SCAN relaxation of a reaction's end in our DFT code, 8 runs (262 atoms): 128 to 206 s each on 16 vCPUs (AMD EPYC, Intel Xeon).", "r²SCAN elastic band in our DFT code (262 atoms): 1,279 s on 16 vCPUs (AMD EPYC).", "HSE06 relaxation in our DFT code (261 atoms): 552 s on 16 vCPUs (AMD EPYC).", "HSE06 single point with a search for lower states in our DFT code (261 atoms): 51 s on one H200.", "HSE06 relaxation of a reaction's end in our DFT code, 2 runs (262 atoms): 504 to 899 s each on 16 vCPUs (AMD EPYC 9R45, Intel Xeon 6975P-C).", "HSE06 elastic band in our DFT code (262 atoms): 5,397 s on 32 vCPUs (Intel Xeon).", "HSE06 single point with a search for lower states in our DFT code, 3 runs (262 atoms): 1,312 to 2,077 s each on 32 vCPUs (AMD EPYC, Intel Xeon).", "HISS single point with a search for lower states in our DFT code, 3 runs (262 atoms): 1,370 to 1,740 s each on 32 vCPUs (AMD EPYC, Intel Xeon).", "HISS single point with a search for lower states in our DFT code (261 atoms): 76 s on one H100.", "r²SCAN displacements of hydrogen in our DFT code, 3 runs (262 atoms): 765 to 1,088 s each on 16 vCPUs (AMD EPYC, Intel Xeon)."]}